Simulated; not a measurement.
{"formula": "CsSrMoF6", "space_group": "Imma", "property": "magnetic ground state among collinear orders", "method": {"name": "r²SCAN+U (U = 2.7 eV on Mo)", "program": "dft", "known_error": "On oxides and halides with a U in our tests, it told rightly whether a magnet has a net moment or is an antiferromagnet in 158 of 184, missed measured ordered moments by 0.3 μB on average, and gave an order to 10 of 11 that really have none. Its competing phases and elements may have used any of our builds. Put on one zero, their energies agreed within 0.13 meV per atom in nine of ten, but about one magnetic run in fifty ended in another state."}, "notes": ["The moments are spins alone, and a site's is that within a sphere whose radius is about 0.4 of its atom's shortest bond. That holds only a third to three quarters of a 4d or 5d ion's spin.", "A label such as F1 counts that element's sites, in the structure's order.", "The gap in r²SCAN+U may be too narrow, but a U on Mo or W can also open a gap in a crystal that is really a metal."], "caution": "Some of these results are doubtful; see the notes after them.", "structure": {"cell": {"a": 7.692, "b": 8.159, "c": 10.779}, "sites": [["Cs", "4e", 0, 0.25, 0.6018], ["Sr", "4a", 0, 0, 0], ["Mo", "4c", 0.25, 0.25, 0.25], ["F", "4e", 0, 0.25, 0.1748], ["F", "4e", 0, 0.25, 0.8888], ["F", "16j", 0.2244, 0.0725, 0.3827]], "relaxed_in": "r²SCAN+U (U = 2.7 eV on Mo)", "starting_structure": "a calculated one from the Alexandria database"}, "values": {"magnetic_order": "ferromagnetic", "kind_of_order_is_decided_in_this_method": false, "net_moment_μB_per_formula_unit": 3.0, "magnetisation_T": 0.21, "site_moments_μB": {"Mo": 1.71, "F1": 0.04, "F3": 0.04}, "list_of_orders": [{"order": "spins opposed in none of the Mo–Mo pairs at 3.85 Å and all at 6.76 Å", "energy_meV_per_magnetic_atom": 0.0}, {"order": "spins opposed in none of the Mo–Mo pairs at 3.85 Å and half at 6.76 Å", "energy_meV_per_magnetic_atom": 0.0}, {"order": "parallel spins", "energy_meV_per_magnetic_atom": 0}, {"order": "spins opposed in half of the Mo–Mo pairs at 3.85 Å and all at 6.76 Å", "energy_meV_per_magnetic_atom": 1.5}, {"order": "spins opposed in all of the Mo–Mo pairs at 3.85 Å and none at 6.76 Å", "energy_meV_per_magnetic_atom": 3.0}]}, "ground_state": {"method": "r²SCAN+U", "program": "dft", "energy_above_hull_meV_per_atom": 33}, "notes_on_the_results": {"notes": ["By their coarse meshes of k-points, the list's energies can be several meV off.", "The magnetic order is undecided, since the lowest states are too close to rank with confidence. One of them has opposed spins and no net moment, and the values are for another.", "This is the lowest state found from nine collinear starts. The list's distances and energies, per Mo, are from rougher runs with fewer k-points, on the structure relaxed from parallel spins. With the full k-points, and relaxed only where that promised a gain, the best other state lies within 0.1 meV per Mo of it. The gap depends on the order: in r²SCAN+U and on the same k-points, another state, with opposed spins and no net moment, has a gap that is 0.08 eV wider. In the rougher runs, an opposed order at +1.5 meV per Mo has a gap in r²SCAN+U that is 0.31 eV wider than parallel spins'. The list leaves out further states, from +1.5 up."]}}